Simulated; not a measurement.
{"formula": "Ca3Al2P4", "space_group": "C2/c", "property": "barrier to an ion's migration", "of": {"ion": "P", "charge": -3, "mechanism": "vacancy", "path": "the easiest"}, "method": {"name": "r²SCAN in a supercell, on paths from nudged elastic bands in the learned potential PET-MAD", "program": "The DFT code, with UPET 0.3.1 and ASE 3.30 for the paths", "known_error": ""}, "notes": ["The barrier is the least energy, above the lowest form of one isolated vacancy, at which the hops that were found join into an endless path. The energy to make the vacancy, its binding to other defects, and zero-point motion are left out.", "The potential's own figures come from structures that the learned potential PET-MAD relaxed and DFT didn't. The potential was trained on r²SCAN, and has no notion of charge.", "An element's sites are numbered in the order in which the structure lists them.", "The search follows a limited number of forms and hops, and can miss a lower path.", "Fixed settings of the search for hops, unless a run says otherwise: BFGS relaxes the defect's forms to 0.015 eV/Å or for 150 steps, whichever comes first. Each hop is first relaxed halfway along, in up to 5 of the roomiest ways past the atoms in between. Only hops that may bear on a barrier, and a few more, get a band, by one of those ways. Another way gets one only if its middle lies below that band's top, so a lower way can be missed. A band starts with 5 to 9 images between its ends, and has springs of 1 eV/Å² and the improved tangent. FIRE moves it to 0.3 eV/Å or for 25 steps, and then, with its top image climbing and looser limits for the others, to 0.04 eV/Å or for 80 steps. A band that passes a resting place is split there. A top image that hasn't settled is then moved on its own, by BFGS. A hop is given up if its ends relax to other places, if over 0.12 eV/Å is left on its top image, or if an atom jumps over 2.2 Å between images. In a larger cell BFGS relaxes each form and saddle to 0.01 eV/Å or for 110 steps, with a saddle kept from moving along its unstable mode, or along its band if none is found. It counts as lost there if its fastest atom's distance to one of its 4 nearest neighbours changes by over 0.3 Å. Any band still running 120 minutes into the search is stopped, and so is any relaxation at 180 minutes.", "Fixed settings of the denser bands in PET-MAD: up to 12 hops that still have no saddle, and may decide the easiest path or the barrier that was asked for, get such bands from two starts, and keep the lower. Those have 7 to 35 images between their ends, whatever number the run has set, and springs of 5 eV/Å². FIRE moves them whole for up to 250 steps, and only then do their top images climb, by BFGS. They are given up 220 minutes into the search, and in this potential the search's other two limits on time are 180 minutes longer than usual.", "Fixed settings of DFT's correction of a hop: it takes up to 10 quasi-Newton steps, which start from the potential's force constants and move no atom over 0.2 Å. They end once the next is predicted to change the energy by under 0.02 eV, or 0.06 after the last that is allowed, and that change is added. A saddle whose first forces reach 0.15 eV/Å (rms) is also tested by a step off it, if any step is left.", "The remaining notes are on the crystal's structure and ground state.", "The gap in r²SCAN is typically 20 to 30% too narrow, by our tests."], "caution": "Some of these results are doubtful; see the notes after them.", "values": {"barrier_eV": 0.9, "path_crosses_the_crystal": "along c", "hops_calculated_in_DFT": [{"between": "P2 and P2", "length_Å": 3.64, "direction": "in the bc plane", "saddle_above_the_lowest_form_eV": 0.9}], "energy_above_the_lowest_form_eV": {"P2": 0.0, "P1": 0.44}, "neighbours_of_the_moving_ion": {"at_the_limiting_saddle": "2 Al at 2.24 to 2.43 Å and 2 Ca at 2.68 to 2.99 Å", "nearest_other_atom_there": "Ca at 3.50 Å", "nearest_Al_there_had_they_not_moved": "1.88 to 2.66 Å", "nearest_Al_when_it_is_on_its_lattice_site": "2 at 2.36 Å"}, "by_the_learned_potential_alone": {"barrier_without_size_correction_eV": 2.01, "energies_along_the_limiting_hop_without_size_correction_eV": [0.0, 0.15, 0.83, 1.77, 2.01, 1.91, 0.98, 0.2, 0.0], "limiting_hop_bows_by_Å": 0.6}}, "structure": {"cell": {"a": 12.631, "b": 9.821, "c": 6.46, "beta": 90.39}, "sites": [["Ca", "4e", 0, 0.0986, 0.25], ["Ca", "8f", 0.1206, 0.3708, 0.972], ["Al", "8f", 0.2037, 0.124, 0.5892], ["P", "8f", 0.1136, 0.3281, 0.4765], ["P", "8f", 0.1558, 0.0859, 0.9359]], "relaxed_in": "r²SCAN", "starting_structure": "a calculated one from the Materials Project"}, "ground_state": {"method": "r²SCAN", "program": "dft", "energy_above_hull_meV_per_atom": 0, "magnetic_order": "none"}, "notes_on_the_results": {"notes": ["The supercell has 72 atoms and repeats every 11.8 Å, with the crystal's lattice held. The vacancy is made by removing P³⁻, against a uniform background charge, so no polaron goes with it. A real vacancy may take a lower charge than that.", "As the potential relaxes it in this supercell, without DFT, the vacancy is lowest at P2. It is 0.31 eV higher at P1. As DFT relaxed P2, an atom moved 0.9 Å, so its energy may be another form's.", "The barrier isn't corrected for the strain between the defect and its periodic copies, which is often worth 0.1 eV. The potential's correction, from a cell of 288 atoms (18.0 Å), wasn't applied, since the potential misses r²SCAN's energy for a form or saddle here by over 0.2 eV. By a sum over point charges, the charge's interaction with its copies makes the barrier too high by about 1.2 eV divided by the static permittivity, which wasn't calculated.", "On the potential's vacancy and saddle, r²SCAN found forces of 0.29 eV/Å (rms). Relaxing them in r²SCAN moved atoms by up to 0.89 Å. That took 6 steps for the vacancy and 5 steps for the saddle.", "Of 19 candidate hops, the potential has a finished band for 9. With no correction for the cell's size, it has the limiting hop's top at 2.01 eV. The lowest hops that this calculation left to the potential are one from P2 to P1, of 3.90 Å, with its top at 2.58 eV; one from P1 to P1, of 4.08 Å along [102], at 2.74 eV; one from P2 to P1, of 3.84 Å, at 2.78 eV. Those with no finished band include one from P2 to P1, of 4.19 Å, whose roughly relaxed middle lies at 3.68 eV.", "By the potential alone, on structures that it relaxed and with its size corrections, joining hops into one network in the bc plane takes 0.32 eV more than its own easiest path. That path's saddle has no such correction, and can be 0.2 eV off, or more if it was lost in the larger cell by sliding towards a lower way.", "No barrier is given for all three directions, since one candidate hop's saddle wasn't reached or wasn't sought, and the learned potential's rough energy halfway along it, 3.68 eV in this supercell, leaves open that this hop gives a lower path, once 0.60 eV is allowed for that energy's error.", "In the supercell the potential has 2.01 eV for the saddle that limits its own easiest path, and on the same structures, with no atom moved, a second potential, PET-OMat, has 1.99 eV."]}, "run_times": {"this_property": ["The learned potential PET-MAD, relaxations and nudged elastic bands for a vacancy's hops, then single points of the smaller cell in PET-OMat (71 atoms, at least 9 paths, minima and saddles relaxed again with 287 atoms): 6.5 min on 16 vCPUs (Intel Xeon).", "The learned potential PET-MAD, finite-difference Hessian to precondition DFT's steps, 3 runs (71 atoms): 54 to 68 s each on 4 vCPUs (AMD EPYC), summing to 2.9 min.", "r²SCAN single point, 19 runs (71 atoms, 1 k-point, charged cell): 27 to 60 s each on 4 vCPUs (Intel Xeon), summing to 14 min.", "Together these used 2.9 vCPU-hours."]}}